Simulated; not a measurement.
{"step": "SiH3N(CH3)2* → SiH2N(CH3)2* + H*", "face": "C49-TiSi₂(021)", "about": "Part of a network of reactions for the thermal atomic layer deposition of TiSi2 on itself. The slab was cut from the crystal at rev-vdW-DF2's lattice (a = 3.537, b = 13.585, c = 3.572 Å), and is 8.6 Å thick, with its lowest 56% of atoms held and Si outermost. In rev-vdW-DF2 it had the lowest surface energy, by only 0.1%, of 34 endings of 9 low-index faces that aren't polar, each in its smallest cell, at chemical potentials midway between those of the film's equilibria with its two neighbouring solids. In rev-vdW-DF2's tests of this slab with Cl, CO and an adatom, a finer k-mesh than the energies' moved an energy of adsorption by up to 0.010 eV (0.7%), a wider cell (where the site was the same) by 0.01 eV (0.8%), and more held layers by 0.04 eV (3.3%), where the percentages are of those energies' mean size. By rev-vdW-DF2's static energies this ending would take up more Si even at the film's Si-poor limit, so a lone fragment here binds to a face that would probably be partly covered. The solid TiSi2 of a cycle's reactions is the usual form, against which this one's static energy is -0.015 eV an atom in rev-vdW-DF2. The film is taken to be this form of the crystal, though it may grow in another, or be amorphous.", "method": "Plane-wave PAW DFT in our DFT code. rev-vdW-DF2 made the structures and vibrations, from starts that learned potentials proposed, and r²SCAN+rVV10, optB88-vdW and RPBE are single points on those structures. optB88-vdW is close kin to rev-vdW-DF2, so their agreement shows little, and RPBE has no dispersion, so it binds large fragments too weakly. A star marks what is adsorbed. Each fragment is alone in its cell on a clean face, where a film that grows is crowded and rough. Energies are electronic, with no zero-point energy unless they say so. The slab is Ti30Si60, with its lowest 50 atoms held, in a cell of 1.36 nm² by 25 Å, with a dipole correction. Its k-mesh is 2×2 shifted for structures and 3×3 for energies, which are extrapolated from a Gaussian smearing of 0.2 eV. Each energy had a search for lower electronic states. rev-vdW-DF2's also tested for a magnet, and the other methods have spin only where it found one. Wavenumbers are with the slab held still, so by the reduced mass the stretch of a bond to one of its atoms is too low, by up to about half where that atom is much the lighter. Reactants and products are each at their lowest found, and apart, from runs that aren't among those timed here. For a metal complex that any cycle doses, a whole silane, H2, O2, O3 and N2O, that is only among the forms in which it lands from the gas. Free molecules and solids were relaxed in rev-vdW-DF2 too, in cells and meshes of their own, and each method has one cutoff for them and the slab. Atoms count as bonded within 1.22 times the sum of their covalent radii plus 0.1 Å, and hollows of different stacking aren't told apart.", "search": "The learned potential PET-MAD began 18 scans and 40 guesses with the bonds half made, and refined the lowest, which it also tried at 24 other places. Another learned potential climbed from 32 copies of the lowest tops. DFT tried 3 of the lowest paths, and a lower one may exist. Moves between sites and conformers are taken to be faster than the step. One calculator jumped between all these structures, which is the likely cause of any warning on its trajectory's energy.", "known_errors": ["Against 15 barriers of small molecules on Ru, Rh, Ir and NiAl, derived from measurements (three are those of functionals that match molecular beams, one of them RPBE), the mean absolute error was 0.41 eV (46% of the mean size) in rev-vdW-DF2, 0.50 (55%) in r²SCAN+rVV10, 0.35 (39%) in optB88-vdW and 0.16 (18%) in RPBE. On average rev-vdW-DF2 put the 7 from the gas 0.56 eV (77%) too low, the 5 splittings on the surface 0.29 eV (31%) too low and the 3 recombinations 0.28 eV (22%) too high. In rev-vdW-DF2, 29 differences between them of over 0.2 eV (0.87 on average) were 58% off, and 86% had the right sign. So rev-vdW-DF2 missed our pass mark (0.2 eV and 25%, with differences under 50% off and 85% right in sign). RPBE met it. Trends between faces are barely tested. No measured case had a halogen, a precursor or a large ligand, or was on Mo or a silicide.", "A random 162 steps were searched again on PET-MAD alone, about three times as hard and from another seed. In rev-vdW-DF2 its top was over 0.1 eV lower (about 14% of a typical barrier) in 24, and that much higher in 11. Only 10 of the lower ones were converged saddles that lead to the products, and those were at most 0.5 eV lower.", "As a test of the program alone, VASP made r²SCAN+rVV10 single points on the same structures for 1099 steps of smaller fragments without spin. Its barriers differed from our DFT code's by a mean 0.004 eV (0.6% of their mean size), and by at most 0.03."], "outcome": "The top is a saddle that was converged on DFT's forces, with a negative curvature along its mode. DFT relaxations from its two sides gave the structures before and after it. Those could stop at 0.05 eV/Å, so either may be a shelf and no true minimum.", "top_above_the_reactants_eV": {"rev-vdW-DF2": 0.08, "r²SCAN+rVV10": 0.08, "optB88-vdW": 0.08, "RPBE": 0.1, "range": "0.02 eV, of values near zero (0.00 eV without RPBE)"}, "top_above_the_free_molecule_eV": {"rev-vdW-DF2": -1.21, "r²SCAN+rVV10": -1.29, "optB88-vdW": -1.08, "RPBE": 0.08, "range": "1.37 eV, 150% of their mean size (0.21 eV without RPBE)", "signs": "differ, but only by RPBE's"}, "reaction_energy_eV": {"rev-vdW-DF2": -0.39, "r²SCAN+rVV10": -0.48, "optB88-vdW": -0.32, "RPBE": -0.32, "range": "0.16 eV, 42% of their mean size (0.16 eV without RPBE)", "signs": "agree"}, "rates": {"about": "By transition-state theory, at kT/h over the highest in free energy of the top and the two sides, with no tunnelling, diffusion or count of equivalent paths. Where two fragments meet, a constant is per site, and is to be multiplied by both coverages. The adsorbate's atoms vibrate harmonically on a rigid slab, with imaginary modes and those under 50 cm⁻¹ raised to that, which understates the entropy of what is loosely bound.", "°C": [200, 300, 400], "forward": {"rev-vdW-DF2_zero_point_change_to_the_top_eV": -0.06, "rev-vdW-DF2_prefactor_over_the_top_at_300_°C_per_s": "1.0e+13", "log10_rate_constant_per_s": {"rev-vdW-DF2": [12.7, 12.8, 12.9], "r²SCAN+rVV10": [12.7, 12.8, 12.9], "optB88-vdW": [12.7, 12.8, 12.9], "RPBE": [12.5, 12.7, 12.8], "range": [0.2, 0.1, 0.1], "range_without_RPBE": [0.0, 0.0, 0.0]}}, "backward": {"rev-vdW-DF2_zero_point_change_to_the_top_eV": -0.06, "rev-vdW-DF2_prefactor_over_the_top_at_300_°C_per_s": "9.2e+12", "log10_rate_constant_per_s": {"rev-vdW-DF2": [8.5, 9.3, 9.9], "r²SCAN+rVV10": [7.6, 8.6, 9.3], "optB88-vdW": [9.2, 9.9, 10.4], "RPBE": [9.0, 9.8, 10.3], "range": [1.6, 1.3, 1.1], "range_without_RPBE": [1.6, 1.3, 1.1]}}, "from_the_gas": {"about": "Of an ideal gas that is trapped at every collision, and then either leaves or takes this step, on 15 sites a nm².", "collisions_per_site_and_s_at_10_Pa": [9300.0, 8500.0, 7800.0], "log10_chance_per_collision": {"rev-vdW-DF2": [0.0, 0.0, 0.0], "r²SCAN+rVV10": [0.0, 0.0, 0.0], "optB88-vdW": [0.0, 0.0, 0.0], "RPBE": [-6.8, -6.6, -6.5], "range": [6.8, 6.6, 6.5], "range_without_RPBE": [0.0, 0.0, 0.0]}}}, "in_rev-vdW-DF2": {"apart": {"SiH3N(CH3)2*": "N to 1 Si; Si to 1 Si and 2 Ti; H to 1 Ti (×2)", "SiH2N(CH3)2*": "N to 1 Si; Si to 2 Si and 2 Ti; H to 1 Ti", "H*": "H to 1 Si"}, "along_the_path": {"before": {"eV_against_the_top_on_the_structures_mesh": -0.09, "parting_Si10–H13_Å": 1.67, "bonded": "N to 1 Si; Si to 1 Si and 2 Ti; H to 1 Ti (×2)"}, "top": {"eV_against_the_top_on_the_structures_mesh": 0.0, "parting_Si10–H13_Å": 2.1, "bonded": "N to 1 Si; Si to 1 Si and 2 Ti; H to 1 Ti; H to 1 Si and 1 Ti"}, "after": {"eV_against_the_top_on_the_structures_mesh": -0.1, "parting_Si10–H13_Å": 3.47, "bonded": "N to 1 Si; Si to 1 Si and 2 Ti; H to 1 Ti; H to 1 Si"}}, "at_the_top": {"bonds_to_the_slab_Å": {"N5–Si(s)": [1.89], "Si10–Ti(s)": [2.56, 2.76], "Si10–Si(s)": [2.84], "H11–Ti(s)": [1.91], "H13–Ti(s)": [1.83], "H13–Si(s)": [1.86]}, "own_bonds_Å": {"C1–N5": 1.49, "N5–C6": 1.49, "N5–Si10": 1.98, "Si10–H11": 1.6, "Si10–H12": 1.5}, "bader_charge_e": -1.03, "bader_charges_e": {"C1": 0.28, "N5": -1.5, "C6": 0.28, "Si10": 1.47}, "work_function_eV": {"clean": 4.95, "with_it": 4.1}, "d_band_centre_of_the_bonded_atoms_when_clean_eV": 1.01, "largest_move_of_a_slab_atom_Å": 1.09, "wavenumbers_cm-1": "377i 120 125 149 183 202 217 242 280 321 341 451 493 529 614 712 754 871 992 1076 1087 1141 1190 1271 1377 1403 1410 1417 1428 1438 1446 1544 2096 2929 2932 3005 3007 3010 3023", "structure_Å": "C1 0.00 0.00 2.68; H2 0.56 -0.74 2.09; H3 -0.50 -0.50 3.52; H4 0.70 0.75 3.06; N5 -1.03 0.66 1.83; C6 -1.72 1.68 2.67; H7 -0.97 2.35 3.12; H8 -2.27 1.16 3.47; H9 -2.41 2.28 2.07; Si10 -2.28 -0.64 1.02; H11 -1.06 -1.67 0.89; H12 -2.83 -1.16 2.31; H13 -3.52 1.03 0.67; Si(s) -0.40 1.31 0.16; Ti(s) -3.49 0.33 -1.02; Ti(s) -0.90 -1.92 -0.99; Si(s) -3.72 2.75 0.01"}}, "doubts": ["Some of these results are doubtful; see the notes after them."], "notes_on_the_results": {"doubts": ["SiH3N(CH3)2* moves an atom of the slab by 1.05 Å, so it doesn't simply lie on the face as that was cut.", "The top moves an atom of the slab by 1.09 Å, so it doesn't simply lie on the face as that was cut."]}, "run_times": ["a search for a fragment's poses with the learned potential PET-MAD (103 atoms): 1,850 s on 16 vCPUs (Intel Xeon).", "a search for a step's saddles with the learned potential PET-MAD (103 atoms): 632 s on 16 vCPUs (AMD EPYC).", "rev-vdW-DF2 search for a saddle and its ends in our DFT code, with the learned potential PET-MAD choosing the steps, 2 runs (103 atoms): 392 to 623 s each on 16 vCPUs (AMD EPYC, Intel Xeon).", "rev-vdW-DF2 relaxation of a slab in our DFT code (90 atoms): 52 s on 16 vCPUs (Intel Xeon).", "rev-vdW-DF2 single point on a slab in our DFT code, with a search for lower electronic states, 3 runs (90 to 103 atoms): 31 to 342 s each on 16 vCPUs (AMD EPYC, Intel Xeon).", "r²SCAN+rVV10 single point on a slab in our DFT code, with a search for lower electronic states, 2 runs (90 to 103 atoms): 119 to 207 s each on 16 vCPUs (AMD EPYC, Intel Xeon).", "optB88-vdW single point on a slab in our DFT code, with a search for lower electronic states, 2 runs (90 to 103 atoms): 33 to 167 s each on 16 vCPUs (AMD EPYC, Intel Xeon).", "RPBE single point on a slab in our DFT code, with a search for lower electronic states, 2 runs (90 to 103 atoms): 44 to 61 s each on 16 vCPUs (AMD EPYC, Intel Xeon).", "searches for saddles and their ends with a learned potential, and not DFT (103 atoms): 20 s on one shared H100.", "rev-vdW-DF2 force constants of an adsorbate by finite differences in our DFT code, 3 runs (103 atoms): 576 to 1,462 s each on 16 vCPUs (Intel Xeon)."]}